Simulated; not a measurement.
{"formula": "HfCo4Ge6", "space_group": "I-42m", "property": "relaxed structure and formation energy", "method": {"name": "r²SCAN", "program": "dft", "known_error": "On alloys and other crystals with few anions or none in our tests, it missed measured formation enthalpies by 0.05 eV per atom and volumes by 1.5% on average. Its competing phases and elements may have used any of our builds. Put on one zero, their energies agreed within 0.13 meV per atom in nine of ten, but about one magnetic run in fifty ended in another state."}, "notes": ["A learned potential took the relaxation's first steps, and DFT finished it. No distortion of lower symmetry was looked for, except any that an order of spins or orbitals brings, so the crystal may be unstable against one.", "The values with spin–orbit coupling rest on a further run, with no atom moved. All the others leave it out.", "The hull is built from a list of measured and predicted phases of these elements, in the same method. Most of those were relaxed by a learned potential and then loosely by DFT, which in a few left the potential's cell as it was.", "In our tests the cohesive energies of 22 transition metals missed by 0.4 eV per atom on average, and a compound carries its elements' errors in proportion.", "The states at the Fermi level are averaged over about 0.1 eV.", "A label such as Ge1 counts that element's sites, in the structure's order.", "The formation energy is relative to hcp Hf, ferromagnetic fcc Co (lower in r²SCAN than its usual form) and diamond Ge.", "Our list of phases has no other structure of this formula, so none was compared.", "r²SCAN puts the magnetic metals Cr, Fe and Co too low in energy beside many of their compounds, so one that has been made can seem unstable, most of all where that element is among its competing phases. In our tests, the formation energies of CoSb, Co₂P, Zr₂Co, HfCo₂, FeGe, FeSi and Cr₃Si lay about 0.1 to 0.2 eV per atom above measured ones, but those of Pt's alloys with Cr or Fe (CrPt₃, FePt, FePt₃ and Fe₃Pt) lay about as far below."], "values": {"formation_energy_eV_per_atom": -0.158, "energy_above_hull_meV_per_atom": 80, "cohesive_energy_eV_per_atom": 4.57, "band_gap_eV": 0.0, "states_at_fermi_level_per_eV_per_atom": 0.51, "unenhanced_sommerfeld_coefficient_mJ_per_K2_per_mol_of_atoms": 1.2, "density_g_per_cm3": 8.77, "volume_Å3_per_atom": 14.62, "magnetic_order": "none", "formation_energy_with_spin_orbit_eV_per_atom": -0.158, "band_gap_with_spin_orbit_eV": 0.0, "states_at_fermi_level_with_spin_orbit_per_eV_per_atom": 0.51, "dimensions_of_bonding": 3, "is_polar": false, "nearest_neighbours_Å": {"Co–Ge": 2.29, "Hf–Co": 2.79}, "neighbours": {"Hf": "4 Co at 2.79 Å and 12 Ge (4 at 2.86, 4 at 3.07 and 4 at 3.44 Å)", "Co": "6 Ge (1 at 2.29, 2 at 2.33 and 3 at 2.42 Å), 2 Co at 2.63 Å and 1 Hf at 2.79 Å", "Ge1": "4 Co at 2.33 Å, 4 Ge at 2.91 Å and 2 Hf at 3.07 Å", "Ge2": "4 Co (1 at 2.29 and 3 at 2.42 Å), 3 Ge (1 at 2.77 and 2 at 2.91 Å) and 2 Hf at 2.86 and 3.44 Å [6 more Ge at 3.35 to 3.40 Å]"}, "lowest_mixture_of_other_formulas": [{"formula": "CoGe", "space_group": "Pnma", "share_of_atoms": 0.409, "formation_energy_eV_per_atom": -0.104, "structure_is_by_analogy": true}, {"formula": "Hf4Co7Ge6", "space_group": "Im-3m", "share_of_atoms": 0.386, "formation_energy_eV_per_atom": -0.505, "structure_is_from": "the Materials Project"}, {"formula": "Ge", "share_of_atoms": 0.204}], "energy_above_that_mixture_meV_per_atom": 80}, "structure": {"cell": {"a": 6.14, "c": 8.533}, "sites": [["Hf", "2a", 0, 0, 0], ["Co", "8i", 0.1876, 0.1876, 0.4251], ["Ge", "4c", 0, 0.5, 0], ["Ge", "8i", 0.1594, 0.1594, 0.7069]], "relaxed_in": "r²SCAN", "before_relaxation": {"source": "a calculated one from the Alexandria database", "space_group": "I-42m", "cell": {"a": 6.19, "c": 8.63}, "sites": [["Hf", "2a", 0, 0, 0], ["Co", "8i", 0.1865, 0.1865, 0.4255], ["Ge", "4c", 0, 0.5, 0], ["Ge", "8i", 0.1614, 0.1614, 0.7077]]}}, "notes_on_the_results": {"notes": ["The relaxed crystal is itself among the listed phases, one from Alexandria.", "No lower state came from starting with parallel or opposed spins."]}, "run_times": {"relaxation_and_ground_state": ["The learned potential PET-OMat, first guess at the structure, which DFT may not use (11 atoms): 11 s on 4 vCPUs (AMD EPYC).", "r²SCAN single point, 9 runs: from 20 s (11 atoms, 192 k-points, light settings) to 98 s (22 atoms, 96 k-points, spin-polarised, light settings) on 4 vCPUs (Intel Xeon), summing to 7.6 min.", "r²SCAN single point, 2 runs (spin-polarised, light settings): 12 s (11 atoms, 192 k-points) and 15 s (22 atoms, 96 k-points) on 16 vCPUs.", "r²SCAN relaxation (11 atoms, 6×6×6 k-mesh, 6 steps): 32 s on 4 vCPUs (Intel Xeon).", "r²SCAN single point with band energies (11 atoms, 7×7×7 k-mesh, bands at 145 k-points): 9 s on 16 vCPUs (AMD EPYC).", "r²SCAN single point with density of states (11 atoms, 5×5×5 k-mesh, 10×10×10 k-mesh for the density of states): 30 s on 4 vCPUs (Intel Xeon).", "r²SCAN+SOC single point with density of states (11 atoms, 5×5×5 k-mesh, 10×10×10 k-mesh for the density of states): 44 s on 16 vCPUs (Intel Xeon).", "Together these used 57 vCPU-minutes."]}}